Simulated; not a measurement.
{"formula": "Li2CeTeO6", "space_group": "R-3", "property": "band gap", "method": {"name": "HSE06, without phonons or spin–orbit coupling, but for the values that name the coupling", "program": "dft", "known_error": "In our three tests on gaps that end in an empty f level, HSE06 without spin–orbit coupling lay 0 to 1.1 eV above the measured optical gap."}, "notes": ["The change that spin–orbit coupling makes to the gap is from HSE06 made self-consistent with it.", "Coordinates of k are in the reciprocal axes of the conventional cell."], "values": {"band_gap_eV": 3.6, "gap_type": "indirect", "valence_top_at": "zone-boundary point k = (0.5, 0, 0.5)", "conduction_bottom_at": "zone-boundary point k = (0, 0, 1.5)", "least_direct_gap_eV": 3.64, "least_direct_gap_at": "zone-boundary point k = (0.5, 0, 0.5)", "band_gap_with_spin_orbit_eV": 3.53, "least_direct_gap_with_spin_orbit_eV": 3.57}, "structure": {"cell": {"a": 5.179, "c": 15.318}, "sites": [["Li", "6c", 0, 0, 0.2015], ["Ce", "3a", 0, 0, 0], ["Te", "3b", 0, 0, 0.5], ["O", "18f", 0.0165, 0.3717, 0.238]], "relaxed_in": "r²SCAN", "starting_structure": "a calculated one from the Alexandria database"}, "ground_state": {"method": "r²SCAN", "program": "dft", "energy_above_hull_meV_per_atom": 30, "band_gap_eV": 2.07, "band_gap_with_spin_orbit_eV": 1.99, "magnetic_order": "none"}, "run_times": {"this_property": ["HSE06 single point with band energies, 2 runs (10 atoms): 23 s (50 k-points, bands at 2 k-points) and 37 s (98 k-points, bands at 4 k-points) on 16 vCPUs (Intel Xeon).", "HSE06+SOC single point with band energies (10 atoms, 50 k-points, bands at 2 k-points): 91 s on 16 vCPUs (Intel Xeon).", "Together these used 40 vCPU-minutes."]}}